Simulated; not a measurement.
{"formula": "CaLaPd2In4", "space_group": "Amm2", "property": "electric field gradients and quadrupole couplings", "method": {"name": "r²SCAN", "program": "our DFT code", "known_error": "In our tests on 74 crystals, 83 quadrupole couplings of various elements lay typically 10% from the measured ones, and within 25% four times in five, though small ones can be far off."}, "notes": ["The gradients are for atoms at rest. Vzz is the tensor's principal value of largest size. A coupling is the size of eQVzz/h, for the isotope's tabulated quadrupole moment Q (Stone, IAEA, INDC(NDS)-0833, 2021). A site's number counts its element's sites in the structure's order.", "Spin–orbit coupling is left out, which can move the gradients at and beside In. In our tests it moved some heavy elements' by next to nothing, and Bi's in Bi₂Se₃ by over half."], "caution": "Some of these results are doubtful; see the notes after them.", "structure": {"cell": {"a": 7.729, "b": 4.574, "c": 10.551}, "sites": [["Ca", "2a", 0, 0, 0], ["La", "2b", 0.5, 0, 0.1387], ["Pd", "2a", 0, 0, 0.2808], ["Pd", "2b", 0.5, 0, 0.8583], ["In", "4c", 0.1939, 0, 0.7141], ["In", "4c", 0.2967, 0, 0.4266]], "relaxed_in": "r²SCAN", "starting_structure": "a calculated one from the Open Quantum Materials Database"}, "values": {"sites": {"Ca": {"Vzz_1e21_V_per_m2": 2.35, "asymmetry": 0.83, "isotope": "43Ca", "quadrupole_coupling_size_MHz": 2.32, "highest_NQR_line_MHz": 0.46}, "La": {"Vzz_1e21_V_per_m2": 8.14, "asymmetry": 0.16, "isotope": "139La", "quadrupole_coupling_size_MHz": 40.5, "highest_NQR_line_MHz": 8.66}, "Pd1": {"Vzz_1e21_V_per_m2": -4.66, "asymmetry": 0.99, "isotope": "105Pd", "quadrupole_coupling_size_MHz": 74.4, "highest_NQR_line_MHz": 19.7}, "Pd2": {"Vzz_1e21_V_per_m2": 8.53, "asymmetry": 0.47, "isotope": "105Pd", "quadrupole_coupling_size_MHz": 136, "highest_NQR_line_MHz": 39.3}, "In1": {"Vzz_1e21_V_per_m2": 10.4, "asymmetry": 0.19, "Vzz_axis": "at 48° to its shortest bond (to Pd)", "isotope": "115In", "quadrupole_coupling_size_MHz": 194, "highest_NQR_line_MHz": 32.2}, "In2": {"Vzz_1e21_V_per_m2": 5.79, "asymmetry": 0.62, "Vzz_axis": "at 67° to its shortest bond (to Pd)", "isotope": "115In", "quadrupole_coupling_size_MHz": 108, "highest_NQR_line_MHz": 17.4}}}, "ground_state": {"method": "r²SCAN", "program": "our DFT code", "energy_above_hull_meV_per_atom": 0, "magnetic_order": "none"}, "notes_on_the_results": {"notes": ["By Löwdin's projections, In1's p orbital along the axis of Vzz holds 0.68 electrons, and the two across it 0.79 each on average; In2's p orbital along the axis of Vzz holds 0.69 electrons, and the two across it 0.76 each on average. These counts move charge from anions to cations, so they compare only between sites with like neighbours, and to about 0.03 electron. In our tests an imbalance of under 0.2 electron followed the gradient poorly.", "The gradient at Pd1 and Pd2 is what is left of large parts that cancel. In our repeats of gradients over 0.3 × 10²¹ V/m² that passed our other checks, our DFT code's and VASP's sizes differed by over a quarter at 3 of 36 sites of Pd and 12 of 55 of Pt.", "At Ca, La, Pd1 and Pd2, a coarser mesh of k-points may change the gradient by up to a quarter, or by 0.04 × 10²¹ V/m² where it is small.", "Where the asymmetry is near 1, Vzz's sign and axis say little."]}, "run_times": {"this_property": ["Our DFT code, r²SCAN single point with electric field gradients, 2 runs (8 atoms): 19 s (960 k-points) and 34 s (2,240 k-points) on 16 vCPUs (AMD EPYC).", "Our DFT code, r²SCAN single point (8 atoms, 540 k-points): 66 s on 4 vCPUs (AMD EPYC).", "Together these used 19 vCPU-minutes."]}}